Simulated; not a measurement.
{"material": "P6₃mc AlN(11-20) on P6₃/mmc Ti(10-10), which rearranged", "what": "A dielectric film's permittivity, and the inverse capacitance of its ideal interface, calculated in r²SCAN+rVV10", "check_against_measurements": "The interface capacitance from this method failed its check against measurements, so it is only an ideal, abrupt interface's and shouldn't be taken for a real device's. On six measured capacitors it did worse than guessing, being about 60 m²/F too low for two of amorphous Al₂O₃, for which sapphire stood in, and from 7 too low to 9 too high for the others. The permittivities were far better than guessing, but also missed the bars that were set beforehand: the static one through a few crystals with soft modes, and the electronic one narrowly.", "cell": {"method": "Both lattices are from r²SCAN+rVV10 in VASP, and the electrode is strained to fit the film. This is the pair's smallest fit, whose faces needn't be those that would grow. The learned potential PET-MAD, with D3's dispersion, relaxed 32 placings and chose the endings and how the two lie. r²SCAN+rVV10 in our DFT code then relaxed the stack to 0.01 eV/Å, within any symmetry that it nearly had, and with the electrode's last 3 Å held where that potential left it. The DFT runs have no spin. It wasn't searched for unstable modes, and nothing tests whether the two would react.", "film": {"bulk_lattice_lengths_A": [3.102, 3.102, 4.972], "atoms": 112, "thickness_between_outer_atoms_A": 20.3, "plane_at_the_interface_before_relaxing": "4 Al and 4 N"}, "electrode": {"bulk_lattice_lengths_A": [2.93, 2.93, 4.638], "atoms": 32, "thickness_between_outer_atoms_A": 8.8, "plane_at_the_interface_before_relaxing": "4 Ti", "strain_in_the_plane": "+3.2% and −4.8%"}, "shortest_distance_across": "1.91 Å, from the electrode's Ti to the film's N"}, "warnings": ["Some of these results are doubtful; see the notes after them."], "definitions": "The permittivity is along the film's normal. For a film of thickness t, 1/C per area is t/(ε ε₀) plus this one interface's inverse capacitance, and a capacitor's other interface adds its own. t counts from where the film would begin if all its atoms had the density of its middle, and each Å by which that plane is moved into the film adds 11.29/ε m²/F. A negative value only means that the film acts thinner than t. The added oxide thickness is the same quantity in Å of SiO₂. The electrode's imperfect screening is included. A small part of that, the Fermi level's rise within its bands, was worked out from its levels outside the program. Here t counts from 0.85 Å above the electrode's highest atom. Our DFT code's own output counts t from the input's dielectric_boundary, midway between the two sides, and lacks that small part, so it prints another value.", "with_relaxed_ions": {"method": "r²SCAN+rVV10, on 5×3 k-points with 0.15 eV of Gaussian smearing. A charged sheet over the film draws in 3×10¹² electrons per cm², and the values come from a straight line through the potential's change in the film. The ions relax in its field, at 0 K, with the film free along its normal and in shear but clamped in its plane. Constant forces cancel those that the first relaxation left.", "program": "Our DFT code (PAW, 500 eV)", "known_error": "The permittivity was a median of 4% from measurements at room temperature, on 39 crystals, but four of the five measured above 30 came out 18 to 110% too high. The inverse capacitance failed its check, and in trials on about 40 stacks a thicker film, a tighter relaxation or an electrode's finer k-mesh moved it by up to 0.8 m²/F, but for one that then fell into another structure.", "errors_from_the_lines_bend_and_any_leak_alone": {"permittivity": 0.03, "inverse_capacitance_m2_per_F": 0.05}, "static_permittivity": 7.85, "inverse_interface_capacitance_m2_per_F": -0.6, "added_oxide_thickness_A": -0.2}, "with_frozen_ions": {"method": "r²SCAN+rVV10, on 5×3 k-points with 0.15 eV of Gaussian smearing. A charged sheet over the film draws in 3×10¹² electrons per cm², and the values come from a straight line through the potential's change in the film. The ions are frozen.", "program": "Our DFT code (PAW, 500 eV)", "known_error": "The permittivity was 5% too high on average, against 36 measured crystals. This inverse capacitance wasn't compared with measurements. A k-mesh twice as fine moved it by up to 0.3 m²/F on ten electrodes. VASP repeated it within 0.5 on five of the six stacks that had a value in both codes.", "errors_from_the_lines_bend_and_any_leak_alone": {"permittivity": 0.01, "inverse_capacitance_m2_per_F": 0.09}, "electronic_permittivity": 4.19, "inverse_interface_capacitance_m2_per_F": -0.7, "added_oxide_thickness_A": -0.2}, "bulk_crystal": {"method": "The dielectric response of the film's bulk crystal in r²SCAN+rVV10, along the film's normal, at 0 K and in a fixed cell", "program": "our DFT code", "known_error": "Against measurements, the electronic value was 5% too high on average (41 crystals). The static one was a median of 5% off (43), but up to 60% too high where a mode is soft, and over three times too high in rutile.", "pressure_at_this_lattice_GPa": 0.3, "static_permittivity": 7.74, "electronic_permittivity": 4.19}, "structure": {"about": "As relaxed above. The first 112 atoms are the film's.", "cell_in_the_plane_A": [[0.0, 5.372], [-9.944, 0.0]], "symbols": "Al Al N N Al Al N N Al Al N N Al Al N N Al Al N N Al Al N N Al Al N N Al Al N N Al Al N N Al Al N N Al Al N N Al Al N N Al Al N N Al Al N N Al Al N N Al Al N N Al Al N N Al Al N N Al Al N N Al Al N N Al Al N N Al Al N N Al Al N N Al Al N N Al Al N N Al Al N N Al Al N N Al Al N N Ti Ti Ti Ti Ti Ti Ti Ti Ti Ti Ti Ti Ti Ti Ti Ti Ti Ti Ti Ti Ti Ti Ti Ti Ti Ti Ti Ti Ti Ti Ti Ti", "positions_A": "0.15 0.46 36.44; -2.34 4.36 36.44; -1.62 0.62 36.61; -4.10 4.20 36.61; -9.69 3.29 35.12; -2.23 1.53 35.12; -1.64 3.31 35.08; -4.13 1.51 35.08; 0.24 0.62 33.51; -2.24 4.21 33.51; -1.66 0.63 33.53; -4.14 4.19 33.53; 0.24 3.31 31.97; -2.24 1.52 31.97; -1.65 3.31 31.97; -4.14 1.52 31.97; 0.24 0.62 30.41; -2.24 4.20 30.41; -1.66 0.62 30.42; -4.14 4.20 30.42; 0.24 3.31 28.86; -2.24 1.52 28.86; -1.66 3.31 28.86; -4.14 1.52 28.86; 0.24 0.62 27.31; -2.24 4.20 27.31; -1.66 0.62 27.31; -4.14 4.20 27.31; 0.24 3.31 25.76; -2.24 1.52 25.76; -1.66 3.31 25.76; -4.14 1.52 25.76; 0.24 0.62 24.21; -2.24 4.20 24.20; -1.66 0.62 24.20; -4.14 4.20 24.20; 0.24 3.31 22.65; -2.24 1.52 22.65; -1.65 3.31 22.65; -4.14 1.51 22.65; 0.24 0.63 21.11; -2.24 4.20 21.10; -1.66 0.62 21.09; -4.14 4.19 21.09; 0.24 3.31 19.54; -2.24 1.52 19.53; -1.65 3.31 19.55; -4.14 1.50 19.55; 0.23 0.64 18.03; -2.24 4.20 17.99; -1.65 0.62 17.98; -4.13 4.17 17.98; -9.61 3.42 16.39; -2.18 1.45 16.34; -1.61 3.28 16.49; -4.11 1.47 16.47; -4.82 0.46 36.44; -7.31 4.36 36.44; -6.59 0.62 36.61; -9.08 4.20 36.61; -4.72 3.29 35.12; -7.21 1.53 35.12; -6.62 3.31 35.08; -9.10 1.51 35.08; -4.73 0.62 33.51; -7.21 4.21 33.51; -6.63 0.63 33.53; -9.12 4.19 33.53; -4.73 3.31 31.97; -7.21 1.52 31.97; -6.63 3.31 31.97; -9.11 1.52 31.97; -4.73 0.62 30.41; -7.22 4.20 30.41; -6.63 0.62 30.42; -9.11 4.20 30.42; -4.73 3.31 28.86; -7.22 1.52 28.86; -6.63 3.31 28.86; -9.11 1.52 28.86; -4.73 0.62 27.31; -7.22 4.20 27.31; -6.63 0.62 27.31; -9.11 4.20 27.31; -4.73 3.31 25.76; -7.22 1.52 25.76; -6.63 3.31 25.76; -9.11 1.52 25.76; -4.73 0.62 24.21; -7.21 4.20 24.21; -6.63 0.62 24.21; -9.11 4.20 24.21; -4.73 3.30 22.65; -7.21 1.52 22.66; -6.63 3.31 22.66; -9.11 1.52 22.66; -4.73 0.61 21.10; -7.21 4.21 21.11; -6.62 0.63 21.11; -9.11 4.21 21.10; -4.72 3.29 19.54; -7.22 1.53 19.56; -6.62 3.32 19.56; -9.11 1.53 19.57; -4.72 0.59 18.00; -7.21 4.23 18.02; -6.61 0.63 18.02; -9.09 4.24 18.00; -4.68 3.28 16.39; -7.19 1.53 16.46; -6.60 3.34 16.48; -9.10 1.59 16.55; -0.82 5.36 6.00; -0.82 2.67 6.91; -2.06 0.66 8.42; -2.04 3.36 9.35; -0.81 5.37 11.02; -0.89 2.71 11.84; -1.99 0.87 13.41; -1.74 3.77 14.65; -3.31 1.33 6.00; -3.30 4.02 6.91; -4.55 2.00 8.42; -4.59 4.71 9.45; -3.36 1.43 10.97; -3.21 4.17 11.76; -4.33 0.47 14.79; -4.29 2.91 13.52; -5.79 2.67 6.00; -5.79 5.36 6.91; -7.03 3.35 8.42; -7.01 0.65 9.47; -5.83 2.70 11.13; -5.71 5.34 12.19; -6.80 1.97 13.69; -6.75 4.44 14.82; -8.28 4.02 6.00; -8.27 1.33 6.91; -9.52 4.69 8.42; -9.51 1.96 9.37; -8.26 3.93 10.87; -8.46 1.12 11.96; -9.02 3.86 13.46; -9.38 1.11 14.72"}, "notes_on_the_results": {"warnings": ["The electrode's bonds have changed by 0.32 Å rms since it was joined, so it may no longer have the named structure."]}, "run_times": ["structure search with the learned potential PET-MAD and D3 (144 atoms): 397 s on 16 vCPUs (AMD EPYC).", "r²SCAN+rVV10 relaxation of the stack in our DFT code (144 atoms): 361 s on 32 vCPUs (AMD EPYC).", "r²SCAN+rVV10 gating of the stack with frozen ions in our DFT code (144 atoms): 610 s on 16 vCPUs (AMD EPYC).", "r²SCAN+rVV10 gating of the stack with relaxed ions in our DFT code (144 atoms): 1,150 s on 32 vCPUs (AMD EPYC).", "r²SCAN+rVV10 dielectric response of the bulk crystal in our DFT code (4 atoms): 18 s on 16 vCPUs (AMD EPYC)."]}